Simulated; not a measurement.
{"formula": "BaMg3Sn3", "space_group": "P2_1/m", "property": "Mössbauer parameters", "of": {"nucleus": "119Sn"}, "method": {"name": "r²SCAN", "program": "dft", "known_error": "In our tests its isomer shifts missed 27 measured ones by 0.12 mm/s on average, and its splittings were typically a quarter off, and too large for tin(II)."}, "notes": ["The parameters are for atoms at rest. Velocities are for the γ ray of 23.87 keV. The splitting has the sign of eQVzz, for the excited level's tabulated quadrupole moment Q of −132 mb (Stone, IAEA, INDC(NDS)-0833, 2021). A site's number counts its element's sites in the structure's order.", "The isomer shift is against CaSnO₃ or SnO₂, from the density at the nucleus by a straight line that is fitted to the measured shifts of 27 sites. How well it ranks similar crystals hasn't been tested.", "Spin–orbit coupling is left out, which can move the gradients at and beside Sn. In our tests it moved some heavy elements' by next to nothing, and Bi's in Bi₂Se₃ by over half.", "The remaining notes are on the crystal's structure and ground state.", "r²SCAN puts grey tin, the reference for Sn, about 0.1 eV per atom too far below white tin, the metal (against the real difference in Mehl et al., arXiv:2010.07168). So a metal's formation energy can be about 0.1 eV too high for each Sn atom, as our fit to measured intermetallics also finds, with a wide scatter. That changes its energy above the hull only where elemental Sn is a competing phase."], "structure": {"cell": {"a": 7.891, "b": 4.983, "c": 10.654, "beta": 94.5}, "sites": [["Ba", "2e", 0.0688, 0.25, 0.2011], ["Mg", "2e", 0.2235, 0.25, 0.6383], ["Mg", "2e", 0.5246, 0.25, 0.4066], ["Mg", "2e", 0.6228, 0.25, 0.9918], ["Sn", "2e", 0.2509, 0.25, 0.9045], ["Sn", "2e", 0.5907, 0.25, 0.7107], ["Sn", "2e", 0.8805, 0.25, 0.5237]], "relaxed_in": "r²SCAN", "starting_structure": "a calculated one from the Alexandria database"}, "values": {"sites": {"Sn1": {"isomer_shift_mm_per_s": 1.97, "quadrupole_splitting_mm_per_s": -1.44, "Vzz_1e21_V_per_m2": 17.4, "asymmetry": 0.02, "Vzz_axis": "at 52° to its shortest bond (to Mg)"}, "Sn2": {"isomer_shift_mm_per_s": 2.22, "quadrupole_splitting_mm_per_s": -2.01, "Vzz_1e21_V_per_m2": 24.1, "asymmetry": 0.19, "Vzz_axis": "towards a neighbouring Sn"}, "Sn3": {"isomer_shift_mm_per_s": 2.27, "quadrupole_splitting_mm_per_s": 1.88, "Vzz_1e21_V_per_m2": -22.5, "asymmetry": 0.16, "Vzz_axis": "at 38° to its shortest bond (to Mg)"}}, "mean_isomer_shift_mm_per_s": 2.15}, "ground_state": {"method": "r²SCAN", "program": "dft", "energy_above_hull_meV_per_atom": 103, "magnetic_order": "none"}, "notes_on_the_results": {"notes": ["By Löwdin's projections, Sn1's valence shell holds 1.59 s and 3.80 p electrons, of which the p orbital along the axis of Vzz holds 1.05 electrons, and the two across it 1.37 each on average; Sn2's valence shell holds 1.67 s and 3.60 p electrons, of which the p orbital along the axis of Vzz holds 0.88 electrons, and the two across it 1.36 each on average; Sn3's valence shell holds 1.62 s and 3.28 p electrons, of which the p orbital along the axis of Vzz holds 1.37 electrons, and the two across it 0.95 each on average. These counts move charge from anions to cations, so they compare only between sites with like neighbours, and to about 0.03 electron. In our tests such counts followed large changes of a gradient, but not always those of about 10%. In a few test crystals an s electron was worth about +3.6 mm/s of shift, and a p electron −0.4."]}, "run_times": {"this_property": ["r²SCAN single point with electric field gradients, 2 runs (14 atoms): 15 s (200 k-points) and 25 s (432 k-points) on 16 vCPUs.", "r²SCAN single point (14 atoms, 200 k-points): 29 s on 16 vCPUs (AMD EPYC).", "Together these used 18 vCPU-minutes."]}}